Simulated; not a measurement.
{"series": "Ions by the loss of X from Zn(NMe2)X, in the gas", "what_changes": "the ligand X", "about": "These values are gathered from the members' own records, and the series may have further members that aren't given here. A pair of members is compared in the methods that have both. The methods disagree on it if two put it in opposite orders, each by more than any stated margin, and it's otherwise too close to tell if one is within that margin. Signs are counted likewise. A percentage is null where the mean size is within the margin. Agreement between methods doesn't show that they're right.", "quantities": [{"quantity": "the threshold at 0 K of dissociative attachment, with the electron on what is lost, in eV", "methods_and_checks": ["A threshold is the least energy that an electron has to bring for the parts at rest, with no barrier or resonance calculated, and a negative one means that the step gives out energy. Single points in PySCF, in a triple-zeta basis with diffuse functions (quadruple zeta for CCSD(T)), on ωB97X-D3(BJ) structures, with a shared spin–orbit shift and, unless the value is vertical, zero-point energy. A member may never have been made. Each ion has the lowest form that any start reached. Other isomers weren't searched for, and may lie lower. Thresholds of attachment aren't checked against measurements."], "members": [{"member": "e⁻ + ZnH(NMe2) → Zn(NMe2) + H⁻ (X = H)", "ωB97M-V": 2.76, "PBE0-D3(BJ)": 2.76, "r²SCAN-D4": 2.72, "B2GP-PLYP-D3(BJ)": 2.88, "CCSD(T)": 2.8}, {"member": "e⁻ + ZnMe(NMe2) → Zn(NMe2) + CH3⁻ (X = Me)", "ωB97M-V": 3.22, "PBE0-D3(BJ)": 3.21, "r²SCAN-D4": 3.14, "B2GP-PLYP-D3(BJ)": 3.21, "CCSD(T)": 3.28}, {"member": "e⁻ + ZnEt(NMe2) → Zn(NMe2) + C2H5⁻ (X = Et)", "ωB97M-V": 3.23, "PBE0-D3(BJ)": 3.23, "r²SCAN-D4": 3.17, "B2GP-PLYP-D3(BJ)": 3.25, "CCSD(T)": 3.33}, {"member": "e⁻ + ZnCl(NMe2) → Zn(NMe2) + Cl⁻ (X = Cl)", "ωB97M-V": 1.03, "PBE0-D3(BJ)": 1.01, "r²SCAN-D4": 0.96, "B2GP-PLYP-D3(BJ)": 1.02, "CCSD(T)": 1.15}, {"member": "e⁻ + Zn(NMe2)2 → Zn(NMe2) + NMe2⁻ (X = NMe2, dimethylamido)", "ωB97M-V": 2.5, "PBE0-D3(BJ)": 2.41, "r²SCAN-D4": 2.33, "B2GP-PLYP-D3(BJ)": 2.52}], "agreement": {"margin": 0.05, "all methods": {"on_each_member's_sign": {"agree": 5, "disagree": 0}, "on_each_pair's_order": {"agree": 9, "disagree": 0, "too_close_to_tell": 1}}, "PBE0-D3(BJ) against ωB97M-V": {"on_each_member's_sign": {"agree": 5, "disagree": 0}, "on_each_pair's_order": {"agree": 9, "disagree": 0, "too_close_to_tell": 1}, "mean_difference": -0.024, "mean_absolute_difference_as_percent_of_the_mean_size": 0.9, "mean_absolute_difference_in_changes_between_members_as_percent_of_their_mean_size": 3.9}, "r²SCAN-D4 against ωB97M-V": {"on_each_member's_sign": {"agree": 5, "disagree": 0}, "on_each_pair's_order": {"agree": 9, "disagree": 0, "too_close_to_tell": 1}, "mean_difference": -0.084, "mean_absolute_difference_as_percent_of_the_mean_size": 3.3, "mean_absolute_difference_in_changes_between_members_as_percent_of_their_mean_size": 5.5}, "B2GP-PLYP-D3(BJ) against ωB97M-V": {"on_each_member's_sign": {"agree": 5, "disagree": 0}, "on_each_pair's_order": {"agree": 9, "disagree": 0, "too_close_to_tell": 1}, "mean_difference": 0.028, "mean_absolute_difference_as_percent_of_the_mean_size": 1.4, "mean_absolute_difference_in_changes_between_members_as_percent_of_their_mean_size": 5.7}, "CCSD(T) against ωB97M-V": {"on_each_member's_sign": {"agree": 4, "disagree": 0}, "on_each_pair's_order": {"agree": 5, "disagree": 0, "too_close_to_tell": 1}, "mean_difference": 0.08, "mean_absolute_difference_as_percent_of_the_mean_size": 3.1, "mean_absolute_difference_in_changes_between_members_as_percent_of_their_mean_size": 4.0}}}, {"quantity": "the threshold at 0 K of dissociative ionisation, in eV", "methods_and_checks": ["A threshold is the least energy that an electron has to bring for the parts at rest, with no barrier or resonance calculated, and a negative one means that the step gives out energy. Single points in PySCF, in a triple-zeta basis with diffuse functions (quadruple zeta for CCSD(T)), on ωB97X-D3(BJ) structures, with a shared spin–orbit shift and, unless the value is vertical, zero-point energy. A member may never have been made. Each ion has the lowest form that any start reached. Other isomers weren't searched for, and may lie lower. The check that follows covers only the members that are marked as within it. On 16 measured thresholds of dissociative ionisation (of halomethanes, three hydrides and three carbonyls), ωB97M-V is off by a mean of 0.25 eV (2.1%), which passes the limit of 3% that was set beforehand, as do its trends."], "members": [{"member": "e⁻ + ZnH(NMe2) → Zn(NMe2)⁺ + H + 2 e⁻ (X = H)", "note": "In ωB97M-V the form found of Zn(NMe2)⁺ lies 1.19 eV above Zn and NMe2⁺ (rearranged), so it's at best metastable, and a loose complex of those would be lower.", "ωB97M-V": 10.79, "PBE0-D3(BJ)": 10.48, "r²SCAN-D4": 10.56, "B2GP-PLYP-D3(BJ)": 10.64, "CCSD(T)": 10.9}, {"member": "e⁻ + ZnMe(NMe2) → Zn(NMe2)⁺ + CH3 + 2 e⁻ (X = Me)", "note": "In ωB97M-V the form found of Zn(NMe2)⁺ lies 1.19 eV above Zn and NMe2⁺ (rearranged), so it's at best metastable, and a loose complex of those would be lower.", "ωB97M-V": 10.54, "PBE0-D3(BJ)": 10.28, "r²SCAN-D4": 10.17, "B2GP-PLYP-D3(BJ)": 10.41, "CCSD(T)": 10.71}, {"member": "e⁻ + ZnEt(NMe2) → Zn(NMe2)⁺ + C2H5 + 2 e⁻ (X = Et)", "note": "In ωB97M-V the form found of Zn(NMe2)⁺ lies 1.19 eV above Zn and NMe2⁺ (rearranged), so it's at best metastable, and a loose complex of those would be lower.", "ωB97M-V": 10.26, "PBE0-D3(BJ)": 9.99, "r²SCAN-D4": 9.89, "B2GP-PLYP-D3(BJ)": 10.16, "CCSD(T)": 10.49}, {"member": "e⁻ + ZnCl(NMe2) → Zn(NMe2)⁺ + Cl + 2 e⁻ (X = Cl)", "note": "In ωB97M-V the form found of Zn(NMe2)⁺ lies 1.19 eV above Zn and NMe2⁺ (rearranged), so it's at best metastable, and a loose complex of those would be lower.", "ωB97M-V": 11.89, "PBE0-D3(BJ)": 11.67, "r²SCAN-D4": 11.7, "B2GP-PLYP-D3(BJ)": 11.78, "CCSD(T)": 12.04}, {"member": "e⁻ + Zn(NMe2)2 → Zn(NMe2)⁺ + NMe2 + 2 e⁻ (X = NMe2, dimethylamido)", "note": "In ωB97M-V the form found of Zn(NMe2)⁺ lies 1.19 eV above Zn and NMe2⁺ (rearranged), so it's at best metastable, and a loose complex of those would be lower.", "ωB97M-V": 10.24, "PBE0-D3(BJ)": 9.95, "r²SCAN-D4": 9.89, "B2GP-PLYP-D3(BJ)": 10.23}], "agreement": {"margin": 0.05, "all methods": {"on_each_member's_sign": {"agree": 5, "disagree": 0}, "on_each_pair's_order": {"agree": 9, "disagree": 0, "too_close_to_tell": 1}}, "PBE0-D3(BJ) against ωB97M-V": {"on_each_member's_sign": {"agree": 5, "disagree": 0}, "on_each_pair's_order": {"agree": 9, "disagree": 0, "too_close_to_tell": 1}, "mean_difference": -0.27, "mean_absolute_difference_as_percent_of_the_mean_size": 2.5, "mean_absolute_difference_in_changes_between_members_as_percent_of_their_mean_size": 5.5}, "r²SCAN-D4 against ωB97M-V": {"on_each_member's_sign": {"agree": 5, "disagree": 0}, "on_each_pair's_order": {"agree": 9, "disagree": 0, "too_close_to_tell": 1}, "mean_difference": -0.302, "mean_absolute_difference_as_percent_of_the_mean_size": 2.8, "mean_absolute_difference_in_changes_between_members_as_percent_of_their_mean_size": 13.1}, "B2GP-PLYP-D3(BJ) against ωB97M-V": {"on_each_member's_sign": {"agree": 5, "disagree": 0}, "on_each_pair's_order": {"agree": 9, "disagree": 0, "too_close_to_tell": 1}, "mean_difference": -0.1, "mean_absolute_difference_as_percent_of_the_mean_size": 0.9, "mean_absolute_difference_in_changes_between_members_as_percent_of_their_mean_size": 8.1}, "CCSD(T) against ωB97M-V": {"on_each_member's_sign": {"agree": 4, "disagree": 0}, "on_each_pair's_order": {"agree": 6, "disagree": 0}, "mean_difference": 0.165, "mean_absolute_difference_as_percent_of_the_mean_size": 1.5, "mean_absolute_difference_in_changes_between_members_as_percent_of_their_mean_size": 7.4}}}, {"quantity": "the threshold at 0 K of dissociative attachment, with the electron on what remains, in eV", "methods_and_checks": ["A threshold is the least energy that an electron has to bring for the parts at rest, with no barrier or resonance calculated, and a negative one means that the step gives out energy. Single points in PySCF, in a triple-zeta basis with diffuse functions (quadruple zeta for CCSD(T)), on ωB97X-D3(BJ) structures, with a shared spin–orbit shift and, unless the value is vertical, zero-point energy. A member may never have been made. Each ion has the lowest form that any start reached. Other isomers weren't searched for, and may lie lower. Thresholds of attachment aren't checked against measurements."], "members": [{"member": "e⁻ + ZnH(NMe2) → Zn(NMe2)⁻ + H (X = H)", "ωB97M-V": 2.1, "PBE0-D3(BJ)": 1.99, "r²SCAN-D4": 2.05, "B2GP-PLYP-D3(BJ)": 2.05, "CCSD(T)": 2.1}, {"member": "e⁻ + ZnMe(NMe2) → Zn(NMe2)⁻ + CH3 (X = Me)", "ωB97M-V": 1.85, "PBE0-D3(BJ)": 1.79, "r²SCAN-D4": 1.66, "B2GP-PLYP-D3(BJ)": 1.81, "CCSD(T)": 1.91}, {"member": "e⁻ + ZnEt(NMe2) → Zn(NMe2)⁻ + C2H5 (X = Et)", "ωB97M-V": 1.56, "PBE0-D3(BJ)": 1.5, "r²SCAN-D4": 1.37, "B2GP-PLYP-D3(BJ)": 1.56, "CCSD(T)": 1.69}, {"member": "e⁻ + ZnCl(NMe2) → Zn(NMe2)⁻ + Cl (X = Cl)", "ωB97M-V": 3.2, "PBE0-D3(BJ)": 3.18, "r²SCAN-D4": 3.18, "B2GP-PLYP-D3(BJ)": 3.18, "CCSD(T)": 3.25}, {"member": "e⁻ + Zn(NMe2)2 → Zn(NMe2)⁻ + NMe2 (X = NMe2, dimethylamido)", "ωB97M-V": 1.55, "PBE0-D3(BJ)": 1.46, "r²SCAN-D4": 1.38, "B2GP-PLYP-D3(BJ)": 1.63}], "agreement": {"margin": 0.05, "all methods": {"on_each_member's_sign": {"agree": 5, "disagree": 0}, "on_each_pair's_order": {"agree": 9, "disagree": 0, "too_close_to_tell": 1}}, "PBE0-D3(BJ) against ωB97M-V": {"on_each_member's_sign": {"agree": 5, "disagree": 0}, "on_each_pair's_order": {"agree": 9, "disagree": 0, "too_close_to_tell": 1}, "mean_difference": -0.068, "mean_absolute_difference_as_percent_of_the_mean_size": 3.3, "mean_absolute_difference_in_changes_between_members_as_percent_of_their_mean_size": 5.5}, "r²SCAN-D4 against ωB97M-V": {"on_each_member's_sign": {"agree": 5, "disagree": 0}, "on_each_pair's_order": {"agree": 9, "disagree": 0, "too_close_to_tell": 1}, "mean_difference": -0.124, "mean_absolute_difference_as_percent_of_the_mean_size": 6.0, "mean_absolute_difference_in_changes_between_members_as_percent_of_their_mean_size": 12.5}, "B2GP-PLYP-D3(BJ) against ωB97M-V": {"on_each_member's_sign": {"agree": 5, "disagree": 0}, "on_each_pair's_order": {"agree": 9, "disagree": 0, "too_close_to_tell": 1}, "mean_difference": -0.006, "mean_absolute_difference_as_percent_of_the_mean_size": 1.9, "mean_absolute_difference_in_changes_between_members_as_percent_of_their_mean_size": 7.8}, "CCSD(T) against ωB97M-V": {"on_each_member's_sign": {"agree": 4, "disagree": 0}, "on_each_pair's_order": {"agree": 6, "disagree": 0}, "mean_difference": 0.06, "mean_absolute_difference_as_percent_of_the_mean_size": 2.8, "mean_absolute_difference_in_changes_between_members_as_percent_of_their_mean_size": 7.7}}}]}